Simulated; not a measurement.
{"formula": "SrBi2OsO8", "space_group": "Cmmm", "property": "relaxed structure and formation energy", "method": {"name": "r²SCAN", "program": "dft", "known_error": "On oxides and halides in our tests, it missed measured formation enthalpies by 0.07 eV per atom and volumes by 1% on average. Its competing phases and elements may have used any of our builds. Put on one zero, their energies agreed within 0.13 meV per atom in nine of ten, but about one magnetic run in fifty ended in another state."}, "notes": ["A learned potential took the relaxation's first steps, and DFT finished it. No distortion of lower symmetry was looked for, except any that an order of spins or orbitals brings, so the crystal may be unstable against one.", "The values with spin–orbit coupling rest on a further run, with no atom moved. All the others leave it out. In our tests on four compounds of Pb, formation energies lay 0.12 eV per atom below measured enthalpies on average without the coupling, and 0.03 below with it.", "The hull is built from a list of measured and predicted phases of these elements, in the same method. Most of those were relaxed by a learned potential and then loosely by DFT, which in a few left the potential's cell as it was.", "In our tests the cohesive energies of 22 transition metals missed by 0.4 eV per atom on average, and a compound carries its elements' errors in proportion.", "Without spin–orbit coupling, which lowers free atoms of Tl, Pb, Bi and Po, the cohesive energy is too high.", "A label such as O1 counts that element's sites, in the structure's order.", "Our list of phases has no other structure of this formula, so none was compared."], "caution": "Some of these results are doubtful; see the notes after them.", "structure": {"cell": {"a": 7.202, "b": 7.597, "c": 6.891}, "sites": [["Sr", "2a", 0, 0, 0], ["Bi", "4l", 0, 0.5, 0.2464], ["Os", "2d", 0, 0, 0.5], ["O", "4i", 0, 0.3248, 0], ["O", "4j", 0, 0.2379, 0.5], ["O", "8o", 0.1815, 0, 0.3031]], "relaxed_in": "r²SCAN", "before_relaxation": {"source": "a calculated one from the Alexandria database", "space_group": "Cmmm", "cell": {"a": 7.292, "b": 7.657, "c": 6.962}, "sites": [["Sr", "2a", 0, 0, 0], ["Bi", "4l", 0, 0.5, 0.2469], ["Os", "2d", 0, 0, 0.5], ["O", "4i", 0, 0.323, 0], ["O", "4j", 0, 0.2408, 0.5], ["O", "8o", 0.1815, 0, 0.3029]]}}, "values": {"formation_energy_eV_per_atom": -1.45, "energy_above_hull_meV_per_atom": 83, "cohesive_energy_eV_per_atom": 4.55, "band_gap_eV": 0.1, "gap_is_direct": false, "least_direct_gap_eV": 0.36, "density_g_per_cm3": 7.26, "volume_Å3_per_atom": 15.71, "magnetic_order": "none", "formation_energy_with_spin_orbit_eV_per_atom": -1.373, "band_gap_with_spin_orbit_eV": 0.11, "least_direct_gap_with_spin_orbit_eV": 0.33, "dimensions_of_bonding": 3, "is_polar": false, "nearest_neighbours_Å": {"Os–O": 1.81, "Bi–O": 2.16, "Sr–O": 2.46}, "neighbours": {"Sr": "6 O (4 at 2.46 and 2 at 2.47 Å)", "Bi": "6 O (2 at 2.16, 2 at 2.33 and 2 at 2.65 Å)", "Os": "6 O (2 at 1.81 and 4 at 1.88 Å) [OsO₆ octahedron]", "O1": "2 Bi at 2.16 Å (104° apart) and 1 Sr at 2.47 Å", "O2": "1 Os at 1.81 Å and 2 Bi at 2.65 Å", "O3": "1 Os at 1.88 Å, 1 Bi at 2.33 Å and 1 Sr at 2.46 Å"}, "shortest_distances_of_other_pairs_Å": {"Bi–Bi": 3.4, "Sr–Os": 3.45, "Sr–Bi": 3.98}, "lowest_mixture_of_other_formulas": [{"formula": "SrOsO5", "space_group": "Pbcm", "share_of_atoms": 0.583, "formation_energy_eV_per_atom": -1.712, "structure_is_from": "our own calculations"}, {"formula": "Bi2O3", "space_group": "P2_1/c", "share_of_atoms": 0.417, "formation_energy_eV_per_atom": -1.284, "structure_is_from": "the Materials Project"}], "energy_above_that_mixture_meV_per_atom": 83}, "notes_on_the_results": {"notes": ["With a gap as narrow as this crystal's, r²SCAN can put the wrong valley lowest, as it does in Ge.", "Through its 6 O, Sr shares edges with 2 Os, and corners with 8 Bi. Through its 6 O, Bi shares edges with 2 Bi, and corners with 4 Sr and 4 Os. Through its 6 O, Os shares edges with 2 Sr, and corners with 8 Bi.", "The formation energy is relative to fcc Sr (ferromagnetic in r²SCAN, unlike the real metal; the moments lower that metal by about 8 meV per Sr atom), rhombohedral Bi, hcp Os and O₂ molecules.", "No lower state came from starting with parallel or opposed spins.", "The band gap is indirect, from the zone-boundary point k = (0.5, 0.5, 0.5) to the zone-boundary point k = (0, 1, 0.5). The least direct gap lies at the zone-boundary point k = (0.5, 0.5, 0.5). Here k is in the reciprocal axes of the conventional cell.", "Spin–orbit coupling changes the gap by at most a third, and on average narrows the direct gaps by under a third of the least one, so the bands are taken not to be inverted by it.", "In r²SCAN, a gap as narrow as this crystal's is often half the real one, or less."]}, "run_times": {"relaxation_and_ground_state": ["The learned potential PET-MAD, first guess at the structure, which DFT may not use (12 atoms): 9 s on 4 vCPUs (Intel Xeon).", "r²SCAN single point, 10 runs (12 atoms): from 11 s (128 k-points, light settings) to 29 s (256 k-points) on 4 vCPUs (Intel Xeon), summing to 2.6 min.", "r²SCAN single point, 5 runs (24 atoms, spin-polarised, light settings): from 9 s (48 k-points) to 31 s (54 k-points) on 16 vCPUs (Intel Xeon), summing to 86 s.", "r²SCAN relaxation (12 atoms, 96 k-points, 7 steps): 24 s on 4 vCPUs (Intel Xeon).", "r²SCAN relaxation (12 atoms, 200 k-points, 5 steps): 40 s on 16 vCPUs (Intel Xeon).", "r²SCAN single point with band energies (12 atoms, 128 k-points, bands at 124 k-points): 31 s on 16 vCPUs (Intel Xeon).", "r²SCAN single point with band energies, 2 runs (12 atoms, 128 k-points): 16 s (bands at 7 k-points) and 17 s (bands at 30 k-points) on 4 vCPUs (Intel Xeon).", "r²SCAN+SOC single point with band energies, 2 runs (12 atoms, 72 k-points): 8 s (bands at 9 k-points) and 11 s (with a search for the band edges over many further k-points) on 16 vCPUs (Intel Xeon).", "Together these used 62 vCPU-minutes."]}}